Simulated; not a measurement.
{"series": "Responses to fields and strains: Fluorite oxides with 2 Ce on cation sites, in a cell of 32 formula units, as a (111) film at 0% strain", "what_changes": "the host", "about": "These values are gathered from the members' own records, and the series may have further members that aren't given here. A pair of members is compared in the methods that have both. The methods disagree on it if two put it in opposite orders, each by more than any stated margin, and it's otherwise too close to tell if one is within that margin. Signs are counted likewise. A percentage is null where the mean size is within the margin. Agreement between methods doesn't show that they're right.", "quantities": [{"quantity": "the polar phase's static permittivity normal to the film", "methods_and_checks": ["DFT, for one domain at 0 K, from structures that the learned potential PET-MAD proposed. Each functional has its own relaxations. Against measurements, the static permittivity of stress-free cells in r²SCAN+rVV10 had errors of −31 to +145% (8 values) in HfO2 and its alloys and −11 to +27% (6 values) in ZrO2 and its alloys."], "members": [{"member": "Hf0.5Zr0.5O2", "r²SCAN+rVV10": 24.3, "r²SCAN": 25.1, "PBEsol": 25.7, "LDA": 24.2}, {"member": "HfO2", "r²SCAN+rVV10": 22.3, "r²SCAN": 23.1, "PBEsol": 23.7, "LDA": 22.4}, {"member": "ZrO2", "r²SCAN+rVV10": 26.5, "r²SCAN": 27.5, "PBEsol": 28.0, "LDA": 26.1}], "agreement": {"margin": 0.3, "all methods": {"on_each_member's_sign": {"agree": 3, "disagree": 0}, "on_each_pair's_order": {"agree": 3, "disagree": 0}}, "r²SCAN against r²SCAN+rVV10": {"on_each_member's_sign": {"agree": 3, "disagree": 0}, "on_each_pair's_order": {"agree": 3, "disagree": 0}, "mean_difference": 0.867, "mean_absolute_difference_as_percent_of_the_mean_size": 3.6, "mean_absolute_difference_in_changes_between_members_as_percent_of_their_mean_size": 4.8}, "PBEsol against r²SCAN+rVV10": {"on_each_member's_sign": {"agree": 3, "disagree": 0}, "on_each_pair's_order": {"agree": 3, "disagree": 0}, "mean_difference": 1.43, "mean_absolute_difference_as_percent_of_the_mean_size": 5.9, "mean_absolute_difference_in_changes_between_members_as_percent_of_their_mean_size": 2.4}, "LDA against r²SCAN+rVV10": {"on_each_member's_sign": {"agree": 3, "disagree": 0}, "on_each_pair's_order": {"agree": 3, "disagree": 0}, "mean_difference": -0.133, "mean_absolute_difference_as_percent_of_the_mean_size": 0.8, "mean_absolute_difference_in_changes_between_members_as_percent_of_their_mean_size": 11.9}}}, {"quantity": "the polar phase's e33, in C/m²", "methods_and_checks": ["DFT, for one domain at 0 K, from structures that the learned potential PET-MAD proposed. Each functional has its own relaxations. Signs are for an axis along the polarisation, as counted from the fluorite structure. This quantity wasn't checked against measurements in HfO2 or ZrO2."], "members": [{"member": "Hf0.5Zr0.5O2", "r²SCAN+rVV10": -1.56, "r²SCAN": -1.39, "PBEsol": -1.46, "LDA": -1.65}, {"member": "HfO2", "r²SCAN+rVV10": -1.45, "r²SCAN": -1.31, "PBEsol": -1.37, "LDA": -1.51}, {"member": "ZrO2", "r²SCAN+rVV10": -1.72, "r²SCAN": -1.52, "PBEsol": -1.61, "LDA": -1.84}], "agreement": {"margin": 0.015, "all methods": {"on_each_member's_sign": {"agree": 3, "disagree": 0}, "on_each_pair's_order": {"agree": 3, "disagree": 0}}, "r²SCAN against r²SCAN+rVV10": {"on_each_member's_sign": {"agree": 3, "disagree": 0}, "on_each_pair's_order": {"agree": 3, "disagree": 0}, "mean_difference": 0.17, "mean_absolute_difference_as_percent_of_the_mean_size": 10.8, "mean_absolute_difference_in_changes_between_members_as_percent_of_their_mean_size": 22.2}, "PBEsol against r²SCAN+rVV10": {"on_each_member's_sign": {"agree": 3, "disagree": 0}, "on_each_pair's_order": {"agree": 3, "disagree": 0}, "mean_difference": 0.0967, "mean_absolute_difference_as_percent_of_the_mean_size": 6.1, "mean_absolute_difference_in_changes_between_members_as_percent_of_their_mean_size": 11.1}, "LDA against r²SCAN+rVV10": {"on_each_member's_sign": {"agree": 3, "disagree": 0}, "on_each_pair's_order": {"agree": 3, "disagree": 0}, "mean_difference": -0.09, "mean_absolute_difference_as_percent_of_the_mean_size": 5.7, "mean_absolute_difference_in_changes_between_members_as_percent_of_their_mean_size": 22.2}}}, {"quantity": "the polar phase's d33 with its plane clamped, in pm/V", "methods_and_checks": ["DFT, for one domain at 0 K, from structures that the learned potential PET-MAD proposed. Each functional has its own relaxations. Signs are for an axis along the polarisation, as counted from the fluorite structure. This quantity wasn't checked against measurements in HfO2 or ZrO2."], "members": [{"member": "Hf0.5Zr0.5O2", "r²SCAN+rVV10": -2.64, "r²SCAN": -2.91, "PBEsol": -2.49, "LDA": -2.12}, {"member": "HfO2", "r²SCAN+rVV10": -2.26, "r²SCAN": -2.54, "PBEsol": -2.19, "LDA": -1.82}, {"member": "ZrO2", "r²SCAN+rVV10": -2.9, "r²SCAN": -3.14, "PBEsol": -2.68, "LDA": -2.28}], "agreement": {"margin": 0.05, "all methods": {"on_each_member's_sign": {"agree": 3, "disagree": 0}, "on_each_pair's_order": {"agree": 3, "disagree": 0}}, "r²SCAN against r²SCAN+rVV10": {"on_each_member's_sign": {"agree": 3, "disagree": 0}, "on_each_pair's_order": {"agree": 3, "disagree": 0}, "mean_difference": -0.263, "mean_absolute_difference_as_percent_of_the_mean_size": 10.1, "mean_absolute_difference_in_changes_between_members_as_percent_of_their_mean_size": 6.3}, "PBEsol against r²SCAN+rVV10": {"on_each_member's_sign": {"agree": 3, "disagree": 0}, "on_each_pair's_order": {"agree": 3, "disagree": 0}, "mean_difference": 0.147, "mean_absolute_difference_as_percent_of_the_mean_size": 5.6, "mean_absolute_difference_in_changes_between_members_as_percent_of_their_mean_size": 23.4}, "LDA against r²SCAN+rVV10": {"on_each_member's_sign": {"agree": 3, "disagree": 0}, "on_each_pair's_order": {"agree": 3, "disagree": 0}, "mean_difference": 0.527, "mean_absolute_difference_as_percent_of_the_mean_size": 20.3, "mean_absolute_difference_in_changes_between_members_as_percent_of_their_mean_size": 28.1}}}, {"quantity": "the tetragonal phase's static permittivity normal to the film, with its fourfold axis at about 55° to the film's normal", "methods_and_checks": ["DFT, for one domain at 0 K, from structures that the learned potential PET-MAD proposed. Each functional has its own relaxations. Against measurements, the static permittivity of stress-free cells in r²SCAN+rVV10 had errors of −31 to +145% (8 values) in HfO2 and its alloys and −11 to +27% (6 values) in ZrO2 and its alloys."], "members": [{"member": "Hf0.5Zr0.5O2", "r²SCAN+rVV10": 66.0, "r²SCAN": 88.5, "PBEsol": 65.9, "LDA": 46.5}, {"member": "HfO2", "r²SCAN+rVV10": 88.4, "r²SCAN": 140.2, "PBEsol": 85.9, "LDA": 55.2}, {"member": "ZrO2", "r²SCAN+rVV10": 48.3, "r²SCAN": 56.0, "PBEsol": 50.1, "LDA": 39.2}], "agreement": {"margin": 0.6, "all methods": {"on_each_member's_sign": {"agree": 3, "disagree": 0}, "on_each_pair's_order": {"agree": 3, "disagree": 0}}, "r²SCAN against r²SCAN+rVV10": {"on_each_member's_sign": {"agree": 3, "disagree": 0}, "on_each_pair's_order": {"agree": 3, "disagree": 0}, "mean_difference": 27.3, "mean_absolute_difference_as_percent_of_the_mean_size": 40.5, "mean_absolute_difference_in_changes_between_members_as_percent_of_their_mean_size": 110.0}, "PBEsol against r²SCAN+rVV10": {"on_each_member's_sign": {"agree": 3, "disagree": 0}, "on_each_pair's_order": {"agree": 3, "disagree": 0}, "mean_difference": -0.267, "mean_absolute_difference_as_percent_of_the_mean_size": 2.2, "mean_absolute_difference_in_changes_between_members_as_percent_of_their_mean_size": 10.7}, "LDA against r²SCAN+rVV10": {"on_each_member's_sign": {"agree": 3, "disagree": 0}, "on_each_pair's_order": {"agree": 3, "disagree": 0}, "mean_difference": -20.6, "mean_absolute_difference_as_percent_of_the_mean_size": 30.5, "mean_absolute_difference_in_changes_between_members_as_percent_of_their_mean_size": 60.1}}}, {"quantity": "the monoclinic phase's static permittivity normal to the film, with its long axis (when stress-free) at about 55° to the film's normal, its twofold axis at about 55° to the film's normal and the normal within its acute angle", "methods_and_checks": ["DFT, for one domain at 0 K, from structures that the learned potential PET-MAD proposed. Each functional has its own relaxations. Against measurements, the static permittivity of stress-free cells in r²SCAN+rVV10 had errors of −31 to +145% (8 values) in HfO2 and its alloys and −11 to +27% (6 values) in ZrO2 and its alloys."], "members": [{"member": "Hf0.5Zr0.5O2", "note": "In every method the monoclinic cell lies 34 to 39% of the way from the pure phase to the tetragonal phase, so its permittivity can be far from an undistorted one's.", "r²SCAN+rVV10": 27.4, "r²SCAN": 24.8, "PBEsol": 27.1}, {"member": "HfO2", "note": "In every method the monoclinic cell lies 31 to 34% of the way from the pure phase to the tetragonal phase, so its permittivity can be far from an undistorted one's.", "r²SCAN+rVV10": 25.1, "r²SCAN": 23.3, "PBEsol": 25.0}], "agreement": {"margin": 0.2, "all methods": {"on_each_member's_sign": {"agree": 2, "disagree": 0}, "on_each_pair's_order": {"agree": 1, "disagree": 0}}, "r²SCAN against r²SCAN+rVV10": {"on_each_member's_sign": {"agree": 2, "disagree": 0}, "on_each_pair's_order": {"agree": 1, "disagree": 0}, "mean_difference": -2.2, "mean_absolute_difference_as_percent_of_the_mean_size": 8.4, "mean_absolute_difference_in_changes_between_members_as_percent_of_their_mean_size": 34.8}, "PBEsol against r²SCAN+rVV10": {"on_each_member's_sign": {"agree": 2, "disagree": 0}, "on_each_pair's_order": {"agree": 1, "disagree": 0}, "mean_difference": -0.2, "mean_absolute_difference_as_percent_of_the_mean_size": 0.8, "mean_absolute_difference_in_changes_between_members_as_percent_of_their_mean_size": 8.7}}}]}